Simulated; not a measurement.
{"formula": "Ba2HoCu3O6", "space_group": "P4/mmm", "property": "refractive index and optical absorption", "method": {"name": "r²SCAN by independent particles, moved to HSE06's gap, without excitons, local fields, phonons or spin–orbit coupling", "program": "our DFT code", "known_error": "We have no test on magnets or with 4f electrons held in the core, and in our tests on 54 other crystals with direct gaps over 1.2 eV, it missed the refractive index measured below the gap by 3% on average."}, "notes": ["The onsets share the error of HSE06's gap. In our tests on nine magnetic oxides of copper, HSE06's gap was always wider than the measured one, by 1.4 eV on average.", "The remaining notes are on the crystal's structure and ground state.", "Ho is calculated as trivalent, with its 4f electrons held in the core, so their moment and levels are left out. Its PAW file is pslibrary's, regenerated with an added f projector that was set by agreement with VASP.", "r²SCAN can choose the wrong magnetic order, or give one to a crystal that really has none."], "caution": "Some of these results are doubtful; see the notes after them.", "structure": {"cell": {"a": 3.838, "c": 11.886}, "sites": [["Ba", "2g", 0, 0, 0.3056], ["Ho", "1a", 0, 0, 0], ["Cu", "1d", 0.5, 0.5, 0.5], ["Cu", "2h", 0.5, 0.5, 0.1334], ["O", "2h", 0.5, 0.5, 0.3488], ["O", "4i", 0, 0.5, 0.1191]], "relaxed_in": "r²SCAN", "starting_structure": "a calculated one from the Materials Project"}, "values": {"refractive_index_at_long_wavelengths": 2.18, "electronic_permittivity": 4.76, "refractive_index_at_589_nm": 2.3, "refractive_index_at_589_nm_by_polarisation": {"across c": 2.44, "along c": 2.0}, "birefringence_at_long_wavelengths": 0.327, "birefringence_at_589_nm": 0.435, "abbe_number": null, "onset_of_direct_absorption_at_1_per_μm_eV": 3.06, "onset_above_band_gap_eV": 0.66, "onset_of_direct_absorption_at_10_per_μm_eV": 3.71, "direct_absorption_at_589_nm_per_μm": 0, "efficiency_of_an_ideal_solar_cell_0.5_μm_thick_by_direct_absorption_percent": 2.6}, "ground_state": {"method": "r²SCAN", "program": "our DFT code", "energy_above_hull_meV_per_atom": 0, "magnetic_order_without_4f_moments": "antiferromagnetic"}, "notes_on_the_results": {"notes": ["Every transition is moved up by 2.41 eV, which makes the least direct gap 3.04 eV, as in HSE06. The band gap in HSE06 is 2.39 eV, and without phonons nothing is absorbed between the two.", "The transition across r²SCAN's least direct gap is forbidden or nearly so: its Kane energy 2|p|²/m is under 0.01 eV. The first transition at that point whose mean Kane energy is 1 eV or more lies 2.53 eV higher.", "Some polarisation reaches 1 per μm at 3.05 eV, and at 3.18 eV all of them do, a spread of 0.13 eV. By axis, it is first reached at 3.05 eV across c and 3.18 eV along c. In between, the strongest absorption falls back to 1.6 per μm, at 3.17 eV.", "Up to 10 eV, the mean ε₂, smoothed, has peaks of 11 at 3.8 eV, 4.4 at 5.9 eV and 3.5 at 6.9 eV.", "The mean index rises by 0.1144 from 656 to 486 nm, for an Abbe number of 11.4, which doesn't count, since with phonons the crystal would absorb some of that light across its indirect gap.", "Sunlight (AM1.5G) offers 7.6 mA/cm² above the band gap of 2.39 eV, of which a film 500 nm thick on a mirror, with no reflection at its front, absorbs 1.4 by direct transitions. With only the radiative loss of a perfect absorber with that gap, a film's efficiency would be 2.6%. With so indirect a gap a real film also absorbs with a phonon's help, as silicon does, and could be far more efficient. That is as uncertain as the absorption near the edge.", "The shift exceeds the gap that it corrects, so the strength of the absorption near the edge is uncertain. Where that absorption is strong, the index is uncertain too, even at long wavelengths. In a magnet one shift for all transitions is crude, and those within an ion's own shell, which colour many such crystals, are missing. The 4f electrons of Ho are held in the core, so every transition from or to them is missing, and the real crystal can absorb light below these onsets.", "The remaining notes are on the crystal's structure and ground state.", "Without a U, the gap in r²SCAN of a compound with moments on an open d shell can be several times too narrow."]}, "run_times": {"this_property": ["Our DFT code, HSE06 single point with band energies (24 atoms, 18 k-points, bands at 4 k-points, spin-polarised): 4.4 min on 16 vCPUs (AMD EPYC).", "Our DFT code, r²SCAN single point with independent-particle optics, 2 runs (24 atoms, 100 k-points, spin-polarised): 23 s (1 k-point for the optics, 62 empty bands) and 16 min (104 empty bands) on 16 vCPUs (AMD EPYC).", "Together these used 5.6 vCPU-hours."]}}